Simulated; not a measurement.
{"formula": "Li2HfS3", "space_group": "C2/m", "property": "electric field gradients and quadrupole couplings", "method": {"name": "r²SCAN", "program": "dft", "known_error": "In our tests on 74 crystals, 83 quadrupole couplings of various elements lay typically 10% from the measured ones, and within 25% four times in five, though small ones can be far off."}, "notes": ["The gradients are for atoms at rest. Vzz is the tensor's principal value of largest size. A coupling is the size of eQVzz/h, for the isotope's tabulated quadrupole moment Q (Stone, IAEA, INDC(NDS)-0833, 2021). A site's number counts its element's sites in the structure's order.", "Spin–orbit coupling is left out, which can move the gradients at and beside Hf. In our tests it moved some heavy elements' by next to nothing, and Bi's in Bi₂Se₃ by over half.", "The remaining notes are on the crystal's structure and ground state.", "The gap in r²SCAN is typically 20 to 30% too narrow, by our tests."], "caution": "Some of these results are doubtful; see the notes after them.", "values": {"sites": {"Li1": {"Vzz_1e21_V_per_m2": -0.075, "asymmetry": 0.08, "Vzz_axis": "towards a neighbouring S", "isotope": "7Li", "quadrupole_coupling_size_MHz": 0.072, "highest_NQR_line_MHz": 0.036}, "Li2": {"Vzz_1e21_V_per_m2": 0.007, "asymmetry": 0.92, "Vzz_axis": "at 75° to its shortest bond (to S)", "isotope": "7Li", "quadrupole_coupling_size_MHz": 0.0063, "highest_NQR_line_MHz": 0.0036}, "Li3": {"Vzz_1e21_V_per_m2": 0.038, "asymmetry": 0.11, "Vzz_axis": "towards a neighbouring S", "isotope": "7Li", "quadrupole_coupling_size_MHz": 0.036, "highest_NQR_line_MHz": 0.018}, "Hf": {"Vzz_1e21_V_per_m2": -1.52, "asymmetry": 0.18, "isotope": "177Hf", "quadrupole_coupling_size_MHz": 124, "highest_NQR_line_MHz": 26.5}, "S1": {"Vzz_1e21_V_per_m2": -1.34, "asymmetry": 0.26, "isotope": "33S", "quadrupole_coupling_size_MHz": 2.26, "highest_NQR_line_MHz": 1.14}, "S2": {"Vzz_1e21_V_per_m2": -1.15, "asymmetry": 0.11, "isotope": "33S", "quadrupole_coupling_size_MHz": 1.93, "highest_NQR_line_MHz": 0.967}}}, "structure": {"cell": {"a": 6.381, "b": 11.044, "c": 6.425, "beta": 109.45}, "sites": [["Li", "2a", 0, 0, 0], ["Li", "2d", 0, 0.5, 0.5], ["Li", "4g", 0, 0.334, 0], ["Hf", "4h", 0, 0.167, 0.5], ["S", "4i", 0.2329, 0, 0.7422], ["S", "8j", 0.2464, 0.1734, 0.2605]], "relaxed_in": "r²SCAN", "starting_structure": "a calculated one, made by putting other elements into a structure from the Materials Project or the Crystallography Open Database and relaxing it with the learned potential PET-OMat"}, "ground_state": {"method": "r²SCAN", "program": "dft", "energy_above_hull_meV_per_atom": 0, "magnetic_order": "none"}, "notes_on_the_results": {"notes": ["Where the asymmetry is near 1, Vzz's sign and axis say little."]}, "run_times": {"this_property": ["r²SCAN single point with electric field gradients (12 atoms, 192 k-points): 22 s on 4 vCPUs (Intel Xeon)."]}}